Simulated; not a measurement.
{"formula": "MnCr2S4", "space_group": "Fd-3m", "property": "the elastic constants, and the bulk, shear and Young's moduli, in a hybrid", "method": {"name": "small strains in a hybrid, starting from the crystal as relaxed in B3LYP", "program": "dft", "run_in": "B3LYP", "as_run": ["The DFT code strained the relaxed crystal in B3LYP. Its stresses aren't corrected for its coarse k-mesh, since we make no such correction for a magnetic insulator."], "in_general": "The crystal is strained slightly along each independent direction, in the hybrid that relaxed it and its own magnetic order. Each cell's atoms are relaxed on a coarse k-mesh, and r²SCAN's change of stress on a fine one corrects for that, except in a magnetic or correlated insulator, or where a strain nearly closes r²SCAN's gap. The moduli are Hill's means at 0 K. The DFT code relaxes the crystal and each strained cell's atoms, and gives the stresses. Our own scripts combine them and fit the constants."}, "notes": ["The DFT code strained the relaxed crystal in B3LYP. Its stresses aren't corrected for its coarse k-mesh, since we make no such correction for a magnetic insulator."], "structure": {"origin_choice": 2, "cell": {"a": 10.268}, "sites": [["Mn", "8a", 0.125, 0.125, 0.125], ["Cr", "16d", 0.5, 0.5, 0.5], ["S", "32e", 0.262, 0.262, 0.262]], "relaxed_in": "B3LYP", "starting_structure": "a measured one from the Crystallography Open Database"}, "values": {"bulk_modulus_in_GPa": 81, "shear_modulus_in_GPa": 38, "Young's_modulus_in_GPa": 99}, "notes_on_the_results": {"notes": ["Elastic constants in GPa (atoms relaxed under strains of about 1%): C₁₁ = 119, C₁₂ = 62.3, C₄₄ = 46.7.", "A polycrystal, by Hill's mean: bulk modulus 81.2 GPa, shear modulus 38.2 GPa, Young's modulus 99.1 GPa, Poisson's ratio 0.30."]}, "run_times": {"this_calculation": ["B3LYP relaxation in a fixed cell for the elastic constants, 3 runs (14 atoms, 3×3×3 k-mesh, spin-polarised): from 48 s to 2.7 min (both of those: 4 steps) on 16 vCPUs, summing to 4.9 min."]}}